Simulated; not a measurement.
{"formula": "Ag2MgO4", "space_group": "I4_1/a", "property": "surface energy and band edges", "of": {"face": "(1 0 1)", "terminations": ["O, with Mg at 0.14 Å beneath it as cut", "O, with Ag3O2 at 1.15 Å beneath it as cut"]}, "method": {"name": "r²SCAN on a slab", "program": "dft"}, "notes": ["The cut breaks 12.3 Mg–O (2.15 to 2.52 Å) and 6.2 Ag–O (1.99 to 2.01 Å) bonds per nm², for the two new faces together.", "The slab's two sides differ, so its energy and stress are their means, and any pair of numbers is in the order of the terminations.", "The slab is bare and stoichiometric. A learned potential (PET-OMat) chose its cut.", "The remaining notes are on the crystal's structure and ground state.", "In our tests on oxides and fluorides of Cu or Ag that is beyond divalent, the gap in r²SCAN was typically 45 to 65% narrower than HSE06's, which may itself be too wide."], "caution": "Some of these results are doubtful; see the notes after them.", "structure": {"origin_choice": 2, "cell": {"a": 5.626, "c": 10.077}, "sites": [["Ag", "8c", 0, 0, 0], ["Mg", "4b", 0, 0.25, 0.625], ["O", "16f", 0.1757, 0.0654, 0.8303]], "relaxed_in": "r²SCAN", "starting_structure": "a calculated one from the Alexandria database", "slab": {"atoms": 70, "thickness_A": 24.6, "surface_cell": {"a": 5.63, "b": 6.42, "gamma": 116.0}}}, "values": {"mean_surface_energy_J_per_m2": null, "ionisation_energy_eV": null, "electron_affinity_eV": null}, "ground_state": {"method": "r²SCAN", "program": "dft", "energy_above_hull_meV_per_atom": 88, "magnetic_order": "none"}, "notes_on_the_results": {"notes": ["As cut, the slab has an electric field inside, from a polar cut or from charge that passes between its sides, and it wasn't relaxed. Another termination of this face needn't have one. Such a field tilts a slab's levels, and makes its energy depend on its thickness. So its figures are unreliable, and none is given as a value."], "on_the_method": {"known_error": "None applies, since it gives no value."}}, "run_times": {"this_property": ["The learned potential PET-OMat, first guess at the structure, which DFT may not use (14 atoms): 10 s on 4 vCPUs (AMD EPYC).", "The learned potential PET-OMat, screening and relaxations of candidate slabs, 3 runs (at most 128 atoms): from 2.6 min (1 face) to 8.9 min (12 faces) on 16 vCPUs (AMD EPYC), summing to 14 min.", "r²SCAN single point, 25 runs: from 8 s (28 atoms, 40 k-points) to 11 min (140 atoms, 54 k-points, cell with vacuum) on 16 vCPUs (AMD EPYC), summing to 85 min.", "r²SCAN single point, 3 runs: from 13 s (14 atoms, 80 k-points) to 22 s (28 atoms, 40 k-points) on 4 vCPUs (AMD EPYC), summing to 49 s.", "r²SCAN relaxation in a fixed cell, 10 runs (cell with vacuum): from 48 s (84 atoms, 6 k-points, 6 steps) to 14 min (140 atoms, 28 k-points, 10 steps) on 16 vCPUs (AMD EPYC), summing to 42 min.", "r²SCAN single point with band energies, 2 runs (112 atoms, 54 k-points, bands at 17 k-points, cell with vacuum): 7.0 to 8.1 min each on 16 vCPUs (AMD EPYC).", "r²SCAN single point with band energies, 2 runs (14 atoms, bands at 1 k-point): 7 s (4×4×4 k-mesh) and 8 s (5×5×5 k-mesh) on 4 vCPUs (AMD EPYC).", "HSE06 single point with band energies (14 atoms, 5×5×5 k-mesh, bands at 1 k-point): 27 s on 16 vCPUs (AMD EPYC).", "HSE06 single point, 2 runs (70 atoms, 8 k-points, cell with vacuum): 5.5 to 6.1 min each on 16 vCPUs (AMD EPYC).", "Together these used 45 vCPU-hours.", "These runs were for 6 cuts of its faces together."]}}